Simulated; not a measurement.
{"material": "amorphous Sb₁₉S₈₁", "nominal_atomic_percent": {"S": 81.0, "Sb": 19.0}, "how_its_cells_were_made": "A learned potential (a NEP) cooled 6 melts of about 100 atoms (starting temperature 1200 K) at 0.7 K/ps, under 0.3 GPa, and another, PET-MAD, annealed them. VASP, in r²SCAN+rVV10 without spin, then relaxed each glass's atoms and volume at 0 K. The melts were cooled under a load, which was chosen to bring six trial glasses near their measured densities. So fast a quench leaves more disorder than a real glass has, and the composition may really crystallise or unmix.", "cell": "Number 4 of 6. One cell's values scatter about the glass's.", "atoms_in_the_cell": {"S": 79, "Sb": 18}, "structure": {"method": "A learned potential's quench, last relaxed in r²SCAN+rVV10 by our DFT code.", "cubic_cell_side_angstrom": 13.899, "positions_angstrom": {"S": [[8.94, 10.01, 3.08], [12.05, 2.76, 12.0], [10.95, 0.02, 10.31], [13.36, 1.6, 7.15], [12.32, 10.46, 5.19], [7.05, 12.37, 5.11], [12.78, 10.76, 0.66], [8.8, 7.39, 0.64], [0.58, 3.18, 6.41], [3.95, 9.03, 13.47], [0.14, 7.78, 3.13], [2.71, 3.79, 2.56], [10.59, 10.99, 6.2], [7.78, 12.81, 1.69], [12.36, 0.43, 4.06], [10.11, 1.76, 6.5], [1.04, 10.09, 8.26], [0.13, 13.13, 4.2], [9.96, 8.53, 4.03], [7.12, 5.87, 7.68], [6.66, 3.43, 9.78], [1.01, 9.61, 2.79], [4.32, 3.53, 3.85], [12.54, 0.99, 0.88], [0.02, 3.69, 4.5], [8.9, 12.25, 8.21], [7.54, 9.18, 6.91], [4.7, 0.3, 6.7], [11.52, 13.74, 2.28], [9.14, 5.31, 7.85], [13.38, 4.42, 0.41], [6.72, 11.0, 12.51], [10.17, 8.75, 8.66], [3.39, 12.19, 4.41], [10.1, 6.31, 6.37], [10.51, 3.01, 13.15], [3.6, 5.94, 12.44], [0.91, 6.67, 6.45], [3.08, 13.77, 5.47], [6.87, 6.9, 0.07], [8.3, 7.21, 10.96], [0.23, 12.06, 10.86], [13.71, 11.87, 5.79], [4.8, 7.06, 2.69], [4.33, 7.8, 11.88], [11.71, 5.65, 9.91], [6.23, 4.04, 7.86], [9.1, 9.02, 10.38], [1.77, 0.01, 1.22], [4.5, 10.78, 6.99], [7.47, 2.52, 1.21], [3.94, 1.58, 7.98], [7.14, 12.15, 9.29], [11.47, 9.16, 0.52], [1.19, 2.58, 3.2], [3.93, 11.95, 10.25], [8.87, 5.05, 3.53], [10.32, 12.15, 11.11], [11.5, 4.49, 1.0], [4.86, 3.42, 10.82], [4.22, 5.05, 5.22], [12.77, 8.92, 11.18], [7.41, 1.58, 4.51], [9.32, 1.28, 10.14], [10.57, 5.14, 4.73], [1.28, 6.76, 10.05], [0.78, 10.0, 0.76], [9.06, 4.3, 12.41], [2.37, 0.98, 11.04], [4.91, 0.33, 13.33], [13.74, 6.06, 13.08], [5.5, 6.58, 4.54], [0.06, 13.79, 13.88], [10.23, 12.31, 13.17], [4.26, 11.51, 1.62], [5.04, 4.49, 12.59], [5.92, 5.76, 1.46], [3.93, 7.51, 7.9], [11.57, 2.44, 7.78]], "Sb": [[3.14, 12.53, 13.58], [11.63, 7.58, 2.4], [6.0, 9.99, 0.71], [13.8, 4.87, 10.91], [6.07, 9.94, 8.73], [6.08, 10.11, 5.18], [4.74, 0.4, 10.82], [2.33, 5.65, 8.1], [2.3, 8.78, 6.56], [1.88, 13.08, 9.38], [1.15, 9.78, 10.74], [8.31, 0.71, 7.92], [6.26, 0.74, 2.45], [12.5, 7.86, 9.01], [7.87, 13.11, 13.14], [9.1, 2.62, 3.08], [9.4, 12.14, 4.35], [10.1, 6.57, 12.53]]}}, "density": {"method": "The volume that VASP's r²SCAN+rVV10 gave after the learned potential's quench.", "known_error": "It was about 4% under the measured density in 32 chalcogenide glasses and films.", "g_per_cm3": 2.92}, "thermal_conductivity": {"method": "Calculated by the harmonic theory of Allen and Feldman, in r²SCAN+rVV10 without spin, by our plane-wave PAW DFT code. That relaxed the cell's atoms again at its volume, to 0.003 eV/Å, and found its force constants by perturbation theory, at 300 eV and Γ. They were interpolated to 4×4×4 wavevectors. The long-ranged forces of the Born charges are left out in this cell, where the filled and empty levels at that k-point, which may be a defect's, lie within 0.5 eV, and the levels there are smeared by 0.05 eV. A mode's diffusivity sums its couplings to the others by the heat flux, and we gave that sum's delta function a Gaussian's standard deviation of 0.55 meV, which is four spacings of the lower half of the modes. The modes have Bose–Einstein statistics, and the structure is frozen at every temperature. Anharmonicity, the long free paths of sound waves, any electrons' heat and a film's interfaces are left out.", "known_error": "It usually reads low, and it failed its check on changes. For about 35 chalcogenide glasses and films at room temperature, it gave a median of about 0.75 of the measured value, and 0.6 to 1.15 for eight in ten. Most bulk selenides read about 0.7, as did Ge₂Sb₂Te₅, the best-measured film, while one laboratory's films and two Te-rich glasses mostly read high. It followed the changes among bulk Ge–Ga–Se glasses, but among like tellurides it did worse than assuming none. Other temperatures are unchecked, and many such glasses soften or crystallise below 600 K.", "cautions": ["Some of these results are doubtful; see the notes after them."], "at_300_k_w_per_m_k": 0.146, "along_x_y_and_z_at_300_k_w_per_m_k": [0.146, 0.138, 0.154], "by_temperature_w_per_m_k": {"100 K": 0.131, "150 K": 0.139, "200 K": 0.143, "250 K": 0.145, "300 K": 0.146, "400 K": 0.147, "500 K": 0.148, "600 K": 0.148}, "notes_on_the_results": {"cautions": ["In this cell, some interpolated modes away from Γ are imaginary, and are left out."]}}, "run_times": ["r²SCAN+rVV10 relaxation, perturbation theory and Allen–Feldman sums in our DFT code (97 atoms): 512 s on 16 vCPUs (AMD EPYC)."]}